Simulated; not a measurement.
{"material": "Cu on InGaP₂(110)", "family": "semiconductors under one contact", "design": {"semiconductor": "InGaP2", "face": "(110)", "contact": "Cu"}, "name": "Cu on InGaP₂(110)", "semiconductor": "InGaP2", "semiconductor_face": "(110)", "contact": "Cu", "contact_structure": "fcc", "contact_space_group": "Fm-3m", "spin": "none, so any magnetic order is left out", "terminating_element": null, "segregated_element": null, "method": "Periodic cells of alternating semiconductor and contact, each with two interfaces and its own orientation of the contact, which takes the strain. The learned potential PET-MAD chose each cell's endings and arrangement. Our DFT code then relaxed all but the semiconductor's middle in r²SCAN (PAW, 480 eV). A barrier joins r²SCAN's Fermi level to the bulk's HSE06 band edges through the electrostatic potential in that middle, with spin–orbit coupling in the valence edge. It and the interface energy are means of the cell's two interfaces. The interface energy is against the bulk semiconductor and the strained contact, whose strain energy is the learned potential's, at the chemical potentials given, which are in the middle of any range that is left free, and against the pure element for any added atoms. That with no reservoir has each cell at the potentials that favour it least, of those that the two crystals allow with the difference between the two mixed elements held as given. A relaxation has settled once its forces are under 0.12 eV/Å and the next step promises under 0.03 eV, or once they are under 0.35 eV/Å and two steps have gained under 0.03 eV.", "check_against_measurements": {"summary": "The calculated electron barriers were compared with 84 published values, for cleanly laid metals and a few silicides on 16 semiconductors, and their difference between two semiconductors under one contact was 0.42 eV off (root mean square), or 0.38 eV without two partly finished cases. Diamond, SiC, GaN and ZnO were then set aside, as their barriers had been 0.6 to 1.2 eV off in separate checks of changing the contact, and on the other eleven it was 0.30 eV off, against 0.58 eV for predicting none, with barriers that were 0.16 eV too low on average, and nearly 0.4 eV on ZnS, ZnTe and CdTe. The difference between two contacts on one III–V crystal was worse than predicting none, and so was that between two nitrides or other such compounds on Si or Ge. On Ge, counting a later comparison, six of the seven contacts that were calculated under 0.35 eV measure 0.49 to 0.60. The ordered alloys, InAs, GaSb, AlSb, AlP, BP, BAs, BeTe, CdSe, the polar faces of CdS, compound contacts on any of these but Si and Ge, hole barriers, interface energies and the effect of changing the face are unchecked.", "properties": {"electron barrier": {"bar": "missed, with an error in a change of 0.42 eV, against a bar of 0.40 and 1.50 for predicting no change, once two partly finished cases are counted", "least_change_taken_as_resolved": "0.45 eV"}}, "failed": {"a barrier's change between two contacts on one III–V crystal": "an error in a change of 0.22 eV, against a bar of 0.40 and 0.17 for predicting no change", "a barrier's change between two nitrides or other such compounds on Si or Ge": "an error in a change of 0.36 eV, against a bar of 0.40 and 0.26 for predicting no change"}}, "notes": ["every interface is clean and at 0 K; the search lets the outer 3 to 4 Å of each crystal mix, which for a reactive metal can take up most or all of the contact, as that may be only 11 Å thick", "the search is short and can miss the lowest arrangement, and the barriers have no image lowering or band bending", "the k-mesh is shifted to leave out the zone's centre, so states at a band's very edge aren't sampled; a negative barrier means that the Fermi level lies in the band, and its size is rough", "VASP supplied the band edges' small steps from the k-mesh to the true extrema, and the spin–orbit shift", "the two mixed elements' chemical potentials differ as the energies of formation of InP and GaP do, or as nearly as the contact allows", "InGaP₂ is an ordered crystal, which stands for the alloy with equal parts"], "caution": "Some of these results are doubtful; see the notes after them.", "electron_barrier_eV": 0.84, "hole_barrier_eV": 0.9, "hse06_band_gap_eV": 1.73, "interface_energy_J_per_m2": 1.0, "interface_energy_with_no_reservoir_J_per_m2": 1.05, "values_are": "means over the cells", "cells_without_a_result": 0, "barrier_standard_error_eV": 0.07, "barrier_standard_error_is": "from the 0.14 eV by which such a contact's cells usually scatter", "chemical_potentials_against_the_elements_eV": {"In": -0.35, "Ga": -0.64, "P": -0.35, "Cu": 0.0}, "cells": [{"contact_face": "(111)", "contact_strains_percent": [4.4, -1.1], "area_angstrom2": 91.5, "formula": "Cu113Ga24In28P52", "electron_barrier_eV": 0.74, "hole_barrier_eV": 1.0, "interface_energy_J_per_m2": 0.99, "rough_electron_barriers_at_the_semiconductors_upper_and_lower_faces_from_the_field_in_its_middle_eV": [0.66, 0.82], "k_mesh": [4, 2, 1], "largest_force_eV_per_angstrom": 0.028, "relaxation_settled": true, "thickest_mixed_layer_angstrom": 0.1, "contact_atoms": 113, "contact_atoms_over_3.6_angstrom_from_the_semiconductors": 80, "structure_from_the_learned_potential": {"lattice_angstrom": [[4.002, 5.714, 0.0], [-12.006, 5.714, 0.0], [-4.073, 4.434, 40.612]], "species": ["Cu", "Cu", "Cu", "Cu", "Cu", "Cu", "Cu", "Cu", "Cu", "Cu", "Cu", "Cu", "Cu", "Cu", "Cu", "Cu", "Cu", "Cu", "Cu", "Cu", "Cu", "Cu", "Cu", "Cu", "Cu", "Cu", "Cu", "Cu", "Cu", "Cu", "Cu", "Cu", "P", "P", "P", "In", "In", "In", "In", "P", "P", "Ga", "P", "P", "P", "Ga", "Ga", "Ga", "In", "In", "In", "In", "P", "P", "P", "P", "Ga", "P", "Ga", "P", "Ga", "P", "Ga", "P", "P", "In", "P", "In", "P", "In", "P", "In", "Ga", "P", "Ga", "P", "Ga", "P", "Ga", "P", "P", "In", "P", "In", "P", "In", "P", "In", "Ga", "P", "Ga", "P", "Ga", "P", "Ga", "P", "P", "In", "P", "In", "P", "In", "P", "In", "Ga", "P", "Ga", "P", "Ga", "P", "Ga", "P", "P", "P", "P", "P", "In", "In", "In", "In", "Ga", "Ga", "Ga", "P", "P", "P", "Ga", "P", "In", "P", "In", "In", "P", "In", "Cu", "P", "P", "Cu", "Cu", "Cu", "Cu", "Cu", "Cu", "Cu", "Cu", "Cu", "Cu", "Cu", "Cu", "Cu", "Cu", "Cu", "Cu", "Cu", "Cu", "Cu", "Cu", "Cu", "Cu", "Cu", "Cu", "Cu", "Cu", "Cu", "Cu", "Cu", "Cu", "Cu", "Cu", "Cu", "Cu", "Cu", "Cu", "Cu", "Cu", "Cu", "Cu", "Cu", "Cu", "Cu", "Cu", "Cu", "Cu", "Cu", "Cu", "Cu", "Cu", "Cu", "Cu", "Cu", "Cu", "Cu", "Cu", "Cu", "Cu", "Cu", "Cu", "Cu", "Cu", "Cu", "Cu", "Cu", "Cu", "Cu", "Cu", "Cu", "Cu", "Cu", "Cu", "Cu", "Cu", "Cu", "Cu", "Cu", "Cu", "Cu", "Cu"], "cartesian_positions_angstrom": [[-7.543, 7.597, -16.287], [0.306, 3.06, -16.224], [-4.969, 8.379, -16.238], [-10.02, 6.901, -16.244], [-3.285, 6.576, -16.214], [-2.218, 2.369, -16.19], [-0.688, 7.304, -16.186], [-6.734, 10.198, -16.22], [-6.478, 3.4, -16.196], [-3.989, 4.116, -16.183], [-9.207, 9.496, -16.196], [-0.492, 0.552, -16.193], [1.044, 5.551, -16.164], [-1.486, 4.886, -16.152], [-5.781, 5.879, -16.148], [-8.252, 5.149, -16.143], [-6.551, 8.628, -14.383], [-2.188, 7.548, -14.294], [-8.979, 7.925, -14.303], [-1.126, 3.408, -14.239], [0.619, 1.583, -14.182], [2.094, 6.672, -14.142], [1.355, 4.132, -14.155], [-3.717, 2.626, -14.145], [-3.964, 9.29, -14.139], [-8.158, 10.591, -14.138], [-5.426, 4.442, -14.123], [-4.761, 6.929, -14.099], [-2.985, 5.183, -14.082], [-9.666, 5.462, -14.022], [-0.397, 5.868, -13.989], [-7.244, 6.161, -13.964], [-0.05, 4.426, -12.147], [-7.994, 4.788, -12.121], [-3.992, 4.498, -12.083], [-2.082, 2.707, -11.973], [-2.084, 8.653, -11.976], [-10.009, 8.463, -11.964], [-5.836, 8.547, -11.963], [-7.95, 10.031, -11.968], [-2.008, 7.041, -10.045], [-0.028, 5.685, -10.087], [-2.001, 1.225, -9.983], [-5.933, 7.049, -9.96], [-10.036, 7.007, -9.948], [-3.985, 5.704, -10.011], [-7.992, 11.356, -10.008], [-7.981, 5.809, -9.975], [-1.999, 2.839, -8.012], [-1.986, 8.571, -8.008], [-10.029, 8.6, -7.981], [-5.978, 8.608, -7.971], [-0.028, 4.426, -8.037], [-7.975, 4.434, -8.02], [-3.984, 4.403, -8.013], [-8.005, 10.11, -7.98], [-8.004, 5.714, -6.003], [-6.003, 7.021, -6.003], [-4.002, 5.714, -6.003], [-2.001, 7.021, -6.003], [4.002, 5.714, -6.003], [-10.005, 7.021, -6.003], [0.0, 5.714, -6.003], [-2.001, 1.308, -6.003], [-8.004, 4.406, -4.002], [-6.003, 8.57, -4.002], [-4.002, 4.406, -4.002], [-6.003, 2.857, -4.002], [-8.004, 10.119, -4.002], [2.001, 2.857, -4.002], [0.0, 4.406, -4.002], [-2.001, 2.857, -4.002], [-8.004, 5.714, -2.001], [-6.003, 7.021, -2.001], [-4.002, 5.714, -2.001], [-2.001, 7.021, -2.001], [4.002, 5.714, -2.001], [-10.005, 7.021, -2.001], [0.0, 5.714, -2.001], [-2.001, 1.308, -2.001], [-8.004, 4.406, 0.0], [-6.003, 8.57, 0.0], [-4.002, 4.406, 0.0], [-6.003, 2.857, 0.0], [-8.004, 10.119, 0.0], [2.001, 2.857, 0.0], [0.0, 4.406, 0.0], [-2.001, 2.857, 0.0], [-8.004, 5.714, 2.001], [-6.003, 7.021, 2.001], [-4.002, 5.714, 2.001], [-2.001, 7.021, 2.001], [4.002, 5.714, 2.001], [-10.005, 7.021, 2.001], [0.0, 5.714, 2.001], [-2.001, 1.308, 2.001], [-8.004, 4.406, 4.002], [-6.003, 8.57, 4.002], [-4.002, 4.406, 4.002], [-6.003, 2.857, 4.002], [-8.004, 10.119, 4.002], [2.001, 2.857, 4.002], [0.0, 4.406, 4.002], [-2.001, 2.857, 4.002], [-8.004, 5.714, 6.003], [-6.003, 7.021, 6.003], [-4.002, 5.714, 6.003], [-2.001, 7.021, 6.003], [4.002, 5.714, 6.003], [-10.005, 7.021, 6.003], [0.0, 5.714, 6.003], [-2.001, 1.308, 6.003], [-8.018, 4.401, 7.99], [0.018, 4.381, 7.99], [-3.979, 4.428, 8.015], [-8.04, 10.14, 8.036], [-1.991, 8.622, 7.953], [-6.04, 8.601, 7.98], [-1.992, 2.855, 8.006], [-9.996, 8.54, 8.017], [-4.05, 5.809, 9.95], [0.067, 5.669, 9.97], [-8.0, 5.642, 10.025], [-1.938, 7.007, 9.941], [-6.069, 7.04, 9.967], [-10.018, 6.925, 9.986], [-8.039, 11.378, 10.098], [-2.003, 1.326, 10.032], [-1.825, 8.578, 11.964], [-7.94, 4.32, 11.994], [-6.022, 8.47, 12.019], [-9.989, 8.298, 12.052], [0.071, 4.44, 12.07], [-2.054, 2.817, 12.055], [-1.81, 5.821, 12.085], [-3.968, 4.83, 12.132], [-8.074, 10.146, 12.167], [3.526, 5.866, 14.025], [-5.711, 5.506, 14.071], [-3.302, 6.199, 14.071], [0.966, 5.19, 14.106], [-8.226, 4.892, 14.168], [-4.021, 3.611, 14.159], [0.228, 2.645, 14.158], [-0.822, 6.955, 14.148], [-6.725, 9.87, 14.219], [-1.482, 4.449, 14.21], [-7.434, 7.328, 14.237], [-9.965, 6.683, 14.229], [-9.196, 9.143, 14.33], [-5.021, 8.0, 14.36], [-2.591, 8.708, 14.389], [-2.238, 1.866, 14.371], [0.5, 1.174, 16.189], [-7.178, 5.821, 16.224], [-2.967, 4.721, 16.199], [-9.689, 5.153, 16.232], [-0.459, 5.475, 16.227], [1.277, 3.681, 16.24], [2.035, 6.101, 16.224], [-5.443, 4.057, 16.25], [-4.708, 6.507, 16.246], [-2.27, 7.188, 16.242], [-3.759, 2.224, 16.247], [-8.928, 7.624, 16.282], [-8.18, 10.143, 16.294], [-1.193, 2.987, 16.268], [-6.467, 8.372, 16.306], [-3.982, 9.077, 16.328], [2.329, 4.704, 18.305], [-10.434, 7.923, 18.266], [-7.159, 11.171, 18.293], [0.576, 6.491, 18.274], [-0.168, 4.004, 18.291], [-0.933, 1.49, 18.262], [-1.933, 5.77, 18.269], [-2.688, 3.27, 18.267], [-3.683, 7.575, 18.302], [-4.413, 5.068, 18.287], [-1.199, 8.27, 18.271], [-5.421, 9.39, 18.336], [-6.162, 6.872, 18.29], [-6.904, 4.378, 18.314], [-7.919, 8.659, 18.331], [-8.65, 6.158, 18.295], [0.863, 5.032, 20.329], [0.112, 2.529, 20.318], [3.371, 5.753, 20.325], [-0.89, 6.81, 20.311], [-1.652, 4.305, 20.301], [-2.388, 1.812, 20.316], [-3.383, 6.114, 20.326], [-4.15, 3.592, 20.307], [-5.13, 7.91, 20.353], [-5.869, 5.41, 20.339], [-2.637, 8.611, 20.339], [-6.885, 9.7, 20.358], [-7.621, 7.193, 20.352], [-8.37, 4.703, 20.355], [-9.399, 8.957, 20.342], [-10.124, 6.477, 20.331], [-0.625, 5.319, 22.334], [-1.351, 2.853, 22.361], [1.908, 6.059, 22.365], [-2.33, 7.145, 22.371], [-3.121, 4.634, 22.334], [-3.848, 2.135, 22.353], [-4.837, 6.448, 22.383], [-5.594, 3.936, 22.366], [-6.587, 8.244, 22.395], [-7.32, 5.732, 22.393], [-4.09, 8.958, 22.395], [-8.372, 9.995, 22.377], [-9.092, 7.501, 22.391], [-9.842, 5.022, 22.387], [1.141, 3.573, 22.382], [0.414, 1.072, 22.364]]}, "structure_relaxed_in_r2scan": {"lattice_angstrom": [[4.002, 5.714, 0.0], [-12.006, 5.714, 0.0], [-4.149, 4.443, 40.599]], "species": ["Cu", "Cu", "Cu", "Cu", "Cu", "Cu", "Cu", "Cu", "Cu", "Cu", "Cu", "Cu", "Cu", "Cu", "Cu", "Cu", "Cu", "Cu", "Cu", "Cu", "Cu", "Cu", "Cu", "Cu", "Cu", "Cu", "Cu", "Cu", "Cu", "Cu", "Cu", "Cu", "P", "P", "P", "In", "In", "In", "In", "P", "P", "Ga", "P", "P", "P", "Ga", "Ga", "Ga", "In", "In", "In", "In", "P", "P", "P", "P", "Ga", "P", "Ga", "P", "Ga", "P", "Ga", "P", "P", "In", "P", "In", "P", "In", "P", "In", "Ga", "P", "Ga", "P", "Ga", "P", "Ga", "P", "P", "In", "P", "In", "P", "In", "P", "In", "Ga", "P", "Ga", "P", "Ga", "P", "Ga", "P", "P", "In", "P", "In", "P", "In", "P", "In", "Ga", "P", "Ga", "P", "Ga", "P", "Ga", "P", "P", "P", "P", "P", "In", "In", "In", "In", "Ga", "Ga", "Ga", "P", "P", "P", "Ga", "P", "In", "P", "In", "In", "P", "In", "Cu", "P", "P", "Cu", "Cu", "Cu", "Cu", "Cu", "Cu", "Cu", "Cu", "Cu", "Cu", "Cu", "Cu", "Cu", "Cu", "Cu", "Cu", "Cu", "Cu", "Cu", "Cu", "Cu", "Cu", "Cu", "Cu", "Cu", "Cu", "Cu", "Cu", "Cu", "Cu", "Cu", "Cu", "Cu", "Cu", "Cu", "Cu", "Cu", "Cu", "Cu", "Cu", "Cu", "Cu", "Cu", "Cu", "Cu", "Cu", "Cu", "Cu", "Cu", "Cu", "Cu", "Cu", "Cu", "Cu", "Cu", "Cu", "Cu", "Cu", "Cu", "Cu", "Cu", "Cu", "Cu", "Cu", "Cu", "Cu", "Cu", "Cu", "Cu", "Cu", "Cu", "Cu", "Cu", "Cu", "Cu", "Cu", "Cu", "Cu", "Cu", "Cu"], "cartesian_positions_angstrom": [[-7.537, 7.596, -16.287], [0.327, 3.057, -16.21], [-4.942, 8.372, -16.239], [-9.998, 6.896, -16.232], [-3.266, 6.563, -16.215], [-2.196, 2.361, -16.187], [-0.666, 7.297, -16.197], [-6.701, 10.198, -16.202], [-6.451, 3.398, -16.198], [-3.962, 4.114, -16.173], [-9.182, 9.495, -16.177], [-0.466, 0.546, -16.18], [1.071, 5.544, -16.164], [-1.464, 4.877, -16.135], [-5.756, 5.872, -16.156], [-8.228, 5.145, -16.135], [-6.535, 8.607, -14.397], [-2.179, 7.538, -14.305], [-8.966, 7.93, -14.29], [-1.128, 3.378, -14.232], [0.631, 1.577, -14.168], [2.098, 6.65, -14.136], [1.354, 4.134, -14.152], [-3.715, 2.6, -14.158], [-3.946, 9.286, -14.139], [-8.153, 10.589, -14.116], [-5.423, 4.431, -14.135], [-4.753, 6.914, -14.092], [-2.973, 5.173, -14.071], [-9.651, 5.468, -14.022], [-0.4, 5.866, -13.994], [-7.217, 6.169, -13.973], [-0.079, 4.434, -12.156], [-8.056, 4.806, -12.138], [-4.016, 4.497, -12.086], [-2.112, 2.684, -11.988], [-2.114, 8.644, -12.004], [-10.037, 8.462, -11.966], [-5.867, 8.51, -11.982], [-7.972, 10.02, -11.942], [-2.023, 7.049, -10.042], [-0.044, 5.686, -10.09], [-2.016, 1.224, -9.973], [-5.952, 7.04, -9.948], [-10.058, 7.004, -9.94], [-3.998, 5.708, -10.017], [-8.007, 11.357, -10.001], [-8.0, 5.806, -9.983], [-2.009, 2.841, -8.015], [-1.998, 8.574, -8.014], [-10.041, 8.599, -7.986], [-5.987, 8.607, -7.977], [-0.038, 4.428, -8.03], [-7.986, 4.436, -8.014], [-3.994, 4.406, -8.01], [-8.015, 10.109, -7.974], [-8.004, 5.714, -6.003], [-6.003, 7.021, -6.003], [-4.002, 5.714, -6.003], [-2.001, 7.021, -6.003], [4.002, 5.714, -6.003], [-10.005, 7.021, -6.003], [0.0, 5.714, -6.003], [-2.001, 1.308, -6.003], [-8.004, 4.406, -4.002], [-6.003, 8.57, -4.002], [-4.002, 4.406, -4.002], [-6.003, 2.857, -4.002], [-8.004, 10.119, -4.002], [2.001, 2.857, -4.002], [0.0, 4.406, -4.002], [-2.001, 2.857, -4.002], [-8.004, 5.714, -2.001], [-6.003, 7.021, -2.001], [-4.002, 5.714, -2.001], [-2.001, 7.021, -2.001], [4.002, 5.714, -2.001], [-10.005, 7.021, -2.001], [0.0, 5.714, -2.001], [-2.001, 1.308, -2.001], [-8.004, 4.406, 0.0], [-6.003, 8.57, 0.0], [-4.002, 4.406, 0.0], [-6.003, 2.857, 0.0], [-8.004, 10.119, 0.0], [2.001, 2.857, 0.0], [0.0, 4.406, 0.0], [-2.001, 2.857, 0.0], [-8.004, 5.714, 2.001], [-6.003, 7.021, 2.001], [-4.002, 5.714, 2.001], [-2.001, 7.021, 2.001], [4.002, 5.714, 2.001], [-10.005, 7.021, 2.001], [0.0, 5.714, 2.001], [-2.001, 1.308, 2.001], [-8.004, 4.406, 4.002], [-6.003, 8.57, 4.002], [-4.002, 4.406, 4.002], [-6.003, 2.857, 4.002], [-8.004, 10.119, 4.002], [2.001, 2.857, 4.002], [0.0, 4.406, 4.002], [-2.001, 2.857, 4.002], [-8.004, 5.714, 6.003], [-6.003, 7.021, 6.003], [-4.002, 5.714, 6.003], [-2.001, 7.021, 6.003], [4.002, 5.714, 6.003], [-10.005, 7.021, 6.003], [0.0, 5.714, 6.003], [-2.001, 1.308, 6.003], [-8.012, 4.395, 7.984], [0.027, 4.383, 7.987], [-3.977, 4.425, 8.007], [-8.033, 10.138, 8.031], [-1.984, 8.617, 7.96], [-6.036, 8.594, 7.99], [-1.987, 2.856, 8.01], [-9.99, 8.536, 8.025], [-4.035, 5.803, 9.954], [0.086, 5.675, 9.974], [-7.983, 5.628, 10.022], [-1.93, 6.996, 9.928], [-6.06, 7.03, 9.968], [-9.999, 6.913, 9.981], [-8.022, 11.368, 10.105], [-1.979, 1.332, 10.027], [-1.804, 8.545, 11.976], [-7.924, 4.298, 11.98], [-6.012, 8.46, 12.035], [-9.979, 8.276, 12.064], [0.114, 4.47, 12.081], [-1.993, 2.813, 12.075], [-1.81, 5.798, 12.1], [-3.976, 4.827, 12.149], [-8.064, 10.141, 12.184], [3.544, 5.875, 14.032], [-5.685, 5.517, 14.084], [-3.285, 6.216, 14.086], [0.994, 5.206, 14.114], [-8.199, 4.899, 14.152], [-4.013, 3.613, 14.158], [0.235, 2.632, 14.159], [-0.817, 6.95, 14.156], [-6.703, 9.879, 14.232], [-1.469, 4.449, 14.225], [-7.419, 7.335, 14.236], [-9.948, 6.678, 14.236], [-9.183, 9.137, 14.327], [-5.003, 8.005, 14.373], [-2.567, 8.706, 14.392], [-2.226, 1.878, 14.38], [0.509, 1.176, 16.205], [-7.17, 5.828, 16.222], [-2.962, 4.722, 16.196], [-9.675, 5.159, 16.233], [-0.46, 5.474, 16.229], [1.286, 3.691, 16.234], [2.039, 6.112, 16.229], [-5.439, 4.069, 16.253], [-4.7, 6.518, 16.261], [-2.266, 7.183, 16.252], [-3.755, 2.226, 16.253], [-8.913, 7.631, 16.28], [-8.18, 10.149, 16.281], [-1.177, 2.997, 16.274], [-6.46, 8.382, 16.314], [-3.965, 9.082, 16.321], [2.325, 4.708, 18.309], [-10.433, 7.926, 18.259], [-7.162, 11.17, 18.293], [0.57, 6.488, 18.27], [-0.167, 4.007, 18.298], [-0.947, 1.493, 18.258], [-1.939, 5.771, 18.283], [-2.693, 3.271, 18.264], [-3.688, 7.582, 18.308], [-4.409, 5.07, 18.291], [-1.206, 8.272, 18.271], [-5.416, 9.39, 18.334], [-6.165, 6.875, 18.291], [-6.91, 4.383, 18.32], [-7.925, 8.666, 18.331], [-8.656, 6.156, 18.289], [0.848, 5.036, 20.325], [0.097, 2.522, 20.306], [3.359, 5.763, 20.324], [-0.899, 6.817, 20.319], [-1.669, 4.301, 20.298], [-2.41, 1.81, 20.315], [-3.394, 6.121, 20.33], [-4.161, 3.59, 20.304], [-5.143, 7.908, 20.357], [-5.876, 5.414, 20.331], [-2.652, 8.61, 20.346], [-6.895, 9.698, 20.352], [-7.636, 7.192, 20.346], [-8.379, 4.708, 20.353], [-9.417, 8.956, 20.338], [-10.134, 6.479, 20.325], [-0.659, 5.311, 22.327], [-1.376, 2.848, 22.349], [1.871, 6.059, 22.361], [-2.355, 7.149, 22.379], [-3.149, 4.637, 22.332], [-3.872, 2.148, 22.364], [-4.862, 6.445, 22.382], [-5.616, 3.939, 22.358], [-6.613, 8.245, 22.39], [-7.342, 5.731, 22.386], [-4.119, 8.961, 22.39], [-8.401, 9.995, 22.356], [-9.118, 7.504, 22.387], [-9.874, 5.018, 22.381], [1.109, 3.574, 22.362], [0.395, 1.074, 22.362]]}}, {"contact_face": "(311)", "contact_strains_percent": [0.4, -4.6], "area_angstrom2": 91.5, "formula": "Cu90Ga24In27P51", "electron_barrier_eV": 0.94, "hole_barrier_eV": 0.79, "interface_energy_J_per_m2": 0.95, "rough_electron_barriers_at_the_semiconductors_upper_and_lower_faces_from_the_field_in_its_middle_eV": [0.89, 1.0], "k_mesh": [4, 2, 1], "largest_force_eV_per_angstrom": 0.028, "relaxation_settled": true, "thickest_mixed_layer_angstrom": 0.4, "contact_atoms": 90, "contact_atoms_over_3.6_angstrom_from_the_semiconductors": 49, "structure_from_the_learned_potential": {"lattice_angstrom": [[-8.004, 0.0, 0.0], [-4.002, -11.427, 0.0], [1.541, -2.575, 36.698]], "species": ["Cu", "Cu", "Cu", "Cu", "Cu", "Cu", "Cu", "Cu", "Cu", "Cu", "Cu", "Cu", "Cu", "Cu", "Cu", "Cu", "Cu", "Cu", "Cu", "Cu", "Cu", "In", "In", "Cu", "Cu", "P", "P", "P", "In", "P", "P", "P", "P", "Ga", "Ga", "Ga", "Ga", "In", "In", "In", "In", "P", "P", "P", "P", "Ga", "P", "Ga", "P", "Ga", "P", "Ga", "P", "P", "In", "P", "In", "P", "In", "P", "In", "Ga", "P", "Ga", "P", "Ga", "P", "Ga", "P", "P", "In", "P", "In", "P", "In", "P", "In", "Ga", "P", "Ga", "P", "Ga", "P", "Ga", "P", "P", "In", "P", "In", "P", "In", "P", "In", "Ga", "P", "Ga", "P", "Ga", "P", "Ga", "P", "P", "P", "P", "P", "In", "In", "In", "In", "Ga", "Ga", "Ga", "Ga", "P", "P", "P", "P", "P", "P", "P", "P", "In", "In", "In", "In", "Cu", "Cu", "Cu", "Cu", "Cu", "Cu", "Cu", "Cu", "Cu", "Cu", "Cu", "Cu", "Cu", "Cu", "Cu", "Cu", "Cu", "Cu", "Cu", "Cu", "Cu", "Cu", "Cu", "Cu", "Cu", "Cu", "Cu", "Cu", "Cu", "Cu", "Cu", "Cu", "Cu", "Cu", "Cu", "Cu", "Cu", "Cu", "Cu", "Cu", "Cu", "Cu", "Cu", "Cu", "Cu", "Cu", "Cu", "Cu", "Cu", "Cu", "Cu", "Cu", "Cu", "Cu", "Cu", "Cu", "Cu", "Cu", "Cu", "Cu", "Cu", "Cu", "Cu", "Cu", "Cu", "Cu", "Cu"], "cartesian_positions_angstrom": [[-2.26, -6.05, -14.982], [-6.295, -7.34, -14.976], [-6.3, -2.219, -14.923], [-10.264, -11.092, -14.917], [-2.294, -3.579, -14.888], [-10.247, -8.598, -14.925], [-6.305, -9.862, -14.882], [-2.27, -0.998, -14.886], [-6.256, -4.753, -14.854], [-4.104, -7.382, -13.962], [-8.072, -0.877, -13.9], [-4.18, -9.852, -13.868], [-4.136, -2.359, -13.83], [-8.135, -5.918, -13.815], [-8.197, -3.379, -13.785], [-4.118, 0.211, -13.753], [-4.039, -4.918, -13.712], [-8.05, -8.612, -13.708], [-5.936, -6.212, -12.734], [-10.008, -7.092, -12.685], [-5.911, -11.028, -12.599], [-10.047, -9.851, -12.433], [-5.973, -3.487, -12.384], [-2.512, -3.492, -12.306], [-5.908, -8.6, -12.062], [-3.463, -1.22, -12.004], [-7.864, -7.163, -11.889], [-4.053, -7.162, -11.731], [-8.606, -1.901, -11.564], [-1.982, -4.346, -10.226], [-5.986, -10.049, -10.233], [-6.034, -4.394, -10.004], [-10.009, -10.295, -9.977], [-8.052, -5.748, -9.963], [-3.92, -0.06, -9.935], [-3.992, -5.658, -9.922], [-0.078, -0.006, -9.785], [-5.989, -8.597, -8.094], [-2.009, -2.945, -8.072], [-10.002, -8.576, -8.05], [-6.004, -2.825, -8.003], [-7.996, -7.038, -7.983], [-3.994, -7.018, -7.978], [-3.964, -1.345, -7.963], [-8.046, -1.353, -7.885], [-8.004, -5.714, -6.003], [-10.005, -10.119, -6.003], [-4.002, -5.714, -6.003], [-6.003, -10.119, -6.003], [-4.002, 0.0, -6.003], [-6.003, -4.406, -6.003], [0.0, 0.0, -6.003], [-2.001, -4.406, -6.003], [-8.004, -7.021, -4.002], [-10.005, -8.57, -4.002], [-4.002, -7.021, -4.002], [-6.003, -8.57, -4.002], [-4.002, -1.308, -4.002], [-6.003, -2.857, -4.002], [-8.004, -1.308, -4.002], [-2.001, -2.857, -4.002], [-8.004, -5.714, -2.001], [-10.005, -10.119, -2.001], [-4.002, -5.714, -2.001], [-6.003, -10.119, -2.001], [-4.002, 0.0, -2.001], [-6.003, -4.406, -2.001], [0.0, 0.0, -2.001], [-2.001, -4.406, -2.001], [-8.004, -7.021, 0.0], [-10.005, -8.57, 0.0], [-4.002, -7.021, 0.0], [-6.003, -8.57, 0.0], [-4.002, -1.308, 0.0], [-6.003, -2.857, 0.0], [-8.004, -1.308, 0.0], [-2.001, -2.857, 0.0], [-8.004, -5.714, 2.001], [-10.005, -10.119, 2.001], [-4.002, -5.714, 2.001], [-6.003, -10.119, 2.001], [-4.002, 0.0, 2.001], [-6.003, -4.406, 2.001], [0.0, 0.0, 2.001], [-2.001, -4.406, 2.001], [-8.004, -7.021, 4.002], [-10.005, -8.57, 4.002], [-4.002, -7.021, 4.002], [-6.003, -8.57, 4.002], [-4.002, -1.308, 4.002], [-6.003, -2.857, 4.002], [-8.004, -1.308, 4.002], [-2.001, -2.857, 4.002], [-8.004, -5.714, 6.003], [-10.005, -10.119, 6.003], [-4.002, -5.714, 6.003], [-6.003, -10.119, 6.003], [-4.002, 0.0, 6.003], [-6.003, -4.406, 6.003], [0.0, 0.0, 6.003], [-2.001, -4.406, 6.003], [-7.997, -1.322, 7.959], [-4.009, -7.049, 7.96], [-4.024, -1.331, 7.973], [-8.001, -7.055, 7.976], [-1.996, -2.835, 8.003], [-6.023, -2.875, 8.024], [-10.013, -8.583, 8.025], [-6.002, -8.597, 8.052], [-3.997, -5.672, 9.856], [-4.022, -0.022, 9.928], [-8.001, -0.096, 9.966], [-7.997, -5.776, 9.955], [-1.978, -4.42, 9.976], [-6.013, -4.43, 10.027], [-5.991, -10.202, 10.05], [-10.042, -10.133, 10.045], [-7.945, -1.469, 11.956], [-4.015, -6.703, 11.973], [-8.078, -7.034, 12.004], [-4.201, -1.1, 12.046], [-10.137, -8.871, 12.292], [-5.935, -3.323, 12.322], [-2.037, -3.626, 12.393], [-6.044, -9.712, 12.546], [-6.156, -0.113, 12.844], [-2.048, -1.037, 12.909], [-6.004, -7.07, 12.929], [-10.024, -6.246, 12.985], [-4.07, -4.99, 13.766], [-7.952, -11.141, 13.925], [-7.941, -8.506, 13.968], [-3.934, -2.431, 13.966], [-7.88, -5.921, 14.051], [-3.902, -9.989, 14.037], [-3.886, -7.513, 14.135], [-7.981, -3.46, 14.066], [-7.968, -0.988, 14.18], [-9.762, -9.875, 15.018], [-1.843, -4.774, 15.052], [-5.796, -3.635, 15.044], [-5.775, -8.664, 15.125], [-1.809, 0.276, 15.158], [-5.756, -1.04, 15.185], [-1.807, -2.269, 15.202], [-5.757, -6.123, 15.235], [-9.736, -7.336, 15.252], [-3.585, -6.08, 16.244], [-7.637, -4.814, 16.233], [-3.658, -3.574, 16.191], [-3.594, -8.656, 16.276], [-7.576, -7.366, 16.272], [-7.596, 0.264, 16.27], [-7.646, -9.888, 16.19], [-7.596, -2.298, 16.274], [-3.612, -1.013, 16.232], [-5.409, -7.379, 17.385], [-9.424, -6.067, 17.377], [-5.448, -4.824, 17.359], [-5.455, -9.904, 17.353], [-9.43, -8.642, 17.367], [-1.429, -1.012, 17.365], [-5.434, 0.265, 17.345], [-1.463, -3.558, 17.348], [-5.43, -2.304, 17.35], [-7.259, -8.641, 18.464], [-3.244, -7.347, 18.472], [-7.252, -6.101, 18.469], [-3.267, 0.252, 18.446], [-11.273, -9.897, 18.454], [-3.26, -2.283, 18.458], [-7.257, -1.022, 18.461], [-3.271, -4.812, 18.45], [-7.275, -3.567, 18.45], [-9.091, -9.91, 19.56], [-5.089, -8.62, 19.572], [-9.073, -7.36, 19.555], [-5.075, -1.018, 19.553], [-1.091, 0.247, 19.551], [-5.089, -3.546, 19.575], [-1.091, -2.294, 19.568], [-5.076, -6.085, 19.58], [-9.098, -4.825, 19.584], [-6.916, 0.242, 20.633], [-6.911, -9.906, 20.668], [-10.925, -8.618, 20.651], [-6.928, -2.28, 20.643], [-2.888, -1.014, 20.707], [-6.935, -4.824, 20.658], [-2.913, -3.559, 20.691], [-6.887, -7.338, 20.703], [-2.904, -6.1, 20.688]]}, "structure_relaxed_in_r2scan": {"lattice_angstrom": [[-8.004, 0.0, 0.0], [-4.002, -11.427, 0.0], [1.533, -2.56, 36.731]], "species": ["Cu", "Cu", "Cu", "Cu", "Cu", "Cu", "Cu", "Cu", "Cu", "Cu", "Cu", "Cu", "Cu", "Cu", "Cu", "Cu", "Cu", "Cu", "Cu", "Cu", "Cu", "In", "In", "Cu", "Cu", "P", "P", "P", "In", "P", "P", "P", "P", "Ga", "Ga", "Ga", "Ga", "In", "In", "In", "In", "P", "P", "P", "P", "Ga", "P", "Ga", "P", "Ga", "P", "Ga", "P", "P", "In", "P", "In", "P", "In", "P", "In", "Ga", "P", "Ga", "P", "Ga", "P", "Ga", "P", "P", "In", "P", "In", "P", "In", "P", "In", "Ga", "P", "Ga", "P", "Ga", "P", "Ga", "P", "P", "In", "P", "In", "P", "In", "P", "In", "Ga", "P", "Ga", "P", "Ga", "P", "Ga", "P", "P", "P", "P", "P", "In", "In", "In", "In", "Ga", "Ga", "Ga", "Ga", "P", "P", "P", "P", "P", "P", "P", "P", "In", "In", "In", "In", "Cu", "Cu", "Cu", "Cu", "Cu", "Cu", "Cu", "Cu", "Cu", "Cu", "Cu", "Cu", "Cu", "Cu", "Cu", "Cu", "Cu", "Cu", "Cu", "Cu", "Cu", "Cu", "Cu", "Cu", "Cu", "Cu", "Cu", "Cu", "Cu", "Cu", "Cu", "Cu", "Cu", "Cu", "Cu", "Cu", "Cu", "Cu", "Cu", "Cu", "Cu", "Cu", "Cu", "Cu", "Cu", "Cu", "Cu", "Cu", "Cu", "Cu", "Cu", "Cu", "Cu", "Cu", "Cu", "Cu", "Cu", "Cu", "Cu", "Cu", "Cu", "Cu", "Cu", "Cu", "Cu", "Cu", "Cu"], "cartesian_positions_angstrom": [[-2.252, -6.056, -14.986], [-6.291, -7.35, -14.995], [-6.301, -2.219, -14.938], [-10.268, -11.095, -14.923], [-2.292, -3.585, -14.917], [-10.236, -8.607, -14.94], [-6.301, -9.874, -14.917], [-2.275, -1.006, -14.898], [-6.252, -4.76, -14.891], [-4.104, -7.387, -13.976], [-8.081, -0.882, -13.907], [-4.185, -9.849, -13.886], [-4.132, -2.359, -13.832], [-8.131, -5.91, -13.828], [-8.211, -3.378, -13.808], [-4.125, 0.217, -13.774], [-4.034, -4.925, -13.744], [-8.021, -8.606, -13.72], [-5.928, -6.241, -12.776], [-10.006, -7.057, -12.69], [-5.94, -11.006, -12.63], [-10.04, -9.78, -12.429], [-5.991, -3.51, -12.416], [-2.5, -3.539, -12.333], [-5.883, -8.606, -12.017], [-3.457, -1.224, -12.011], [-7.86, -7.156, -11.9], [-4.053, -7.153, -11.736], [-8.648, -1.914, -11.58], [-1.972, -4.334, -10.228], [-5.99, -10.07, -10.212], [-6.029, -4.382, -10.012], [-10.017, -10.315, -9.983], [-8.036, -5.739, -9.967], [-3.923, -0.075, -9.947], [-3.99, -5.653, -9.92], [-0.086, -0.037, -9.795], [-5.994, -8.596, -8.095], [-2.012, -2.946, -8.068], [-10.006, -8.588, -8.063], [-6.006, -2.828, -8.002], [-8.005, -7.038, -7.987], [-3.994, -7.021, -7.976], [-3.967, -1.349, -7.958], [-8.049, -1.366, -7.874], [-8.004, -5.714, -6.003], [-10.005, -10.119, -6.003], [-4.002, -5.714, -6.003], [-6.003, -10.119, -6.003], [-4.002, 0.0, -6.003], [-6.003, -4.406, -6.003], [0.0, 0.0, -6.003], [-2.001, -4.406, -6.003], [-8.004, -7.021, -4.002], [-10.005, -8.57, -4.002], [-4.002, -7.021, -4.002], [-6.003, -8.57, -4.002], [-4.002, -1.308, -4.002], [-6.003, -2.857, -4.002], [-8.004, -1.308, -4.002], [-2.001, -2.857, -4.002], [-8.004, -5.714, -2.001], [-10.005, -10.119, -2.001], [-4.002, -5.714, -2.001], [-6.003, -10.119, -2.001], [-4.002, 0.0, -2.001], [-6.003, -4.406, -2.001], [0.0, 0.0, -2.001], [-2.001, -4.406, -2.001], [-8.004, -7.021, 0.0], [-10.005, -8.57, 0.0], [-4.002, -7.021, 0.0], [-6.003, -8.57, 0.0], [-4.002, -1.308, 0.0], [-6.003, -2.857, 0.0], [-8.004, -1.308, 0.0], [-2.001, -2.857, 0.0], [-8.004, -5.714, 2.001], [-10.005, -10.119, 2.001], [-4.002, -5.714, 2.001], [-6.003, -10.119, 2.001], [-4.002, 0.0, 2.001], [-6.003, -4.406, 2.001], [0.0, 0.0, 2.001], [-2.001, -4.406, 2.001], [-8.004, -7.021, 4.002], [-10.005, -8.57, 4.002], [-4.002, -7.021, 4.002], [-6.003, -8.57, 4.002], [-4.002, -1.308, 4.002], [-6.003, -2.857, 4.002], [-8.004, -1.308, 4.002], [-2.001, -2.857, 4.002], [-8.004, -5.714, 6.003], [-10.005, -10.119, 6.003], [-4.002, -5.714, 6.003], [-6.003, -10.119, 6.003], [-4.002, 0.0, 6.003], [-6.003, -4.406, 6.003], [0.0, 0.0, 6.003], [-2.001, -4.406, 6.003], [-7.995, -1.323, 7.95], [-4.007, -7.047, 7.954], [-4.02, -1.331, 7.97], [-8.002, -7.054, 7.969], [-1.993, -2.837, 8.006], [-6.02, -2.878, 8.027], [-10.012, -8.58, 8.024], [-6.001, -8.591, 8.048], [-3.992, -5.67, 9.855], [-4.012, -0.007, 9.924], [-8.003, -0.081, 9.951], [-8.003, -5.77, 9.948], [-1.978, -4.408, 9.985], [-6.014, -4.426, 10.032], [-5.987, -10.178, 10.044], [-10.039, -10.121, 10.042], [-7.955, -1.452, 11.929], [-4.016, -6.694, 11.974], [-8.063, -7.053, 11.997], [-4.17, -1.09, 12.046], [-10.141, -8.883, 12.306], [-5.944, -3.295, 12.333], [-2.039, -3.641, 12.418], [-6.037, -9.711, 12.553], [-6.146, -0.126, 12.875], [-2.037, -1.052, 12.931], [-6.007, -7.056, 12.946], [-10.019, -6.273, 12.998], [-4.092, -5.015, 13.758], [-7.95, -11.161, 13.944], [-7.946, -8.511, 13.969], [-3.948, -2.439, 13.969], [-7.887, -5.918, 14.054], [-3.899, -10.001, 14.057], [-3.89, -7.527, 14.132], [-7.978, -3.474, 14.095], [-7.957, -0.995, 14.182], [-9.758, -9.895, 15.04], [-1.855, -4.785, 15.056], [-5.796, -3.653, 15.066], [-5.78, -8.669, 15.142], [-1.805, 0.264, 15.169], [-5.747, -1.07, 15.201], [-1.808, -2.282, 15.203], [-5.759, -6.139, 15.244], [-9.739, -7.351, 15.254], [-3.585, -6.093, 16.246], [-7.636, -4.83, 16.255], [-3.652, -3.584, 16.21], [-3.594, -8.665, 16.288], [-7.579, -7.376, 16.278], [-7.588, 0.248, 16.286], [-7.64, -9.899, 16.211], [-7.598, -2.298, 16.289], [-3.606, -1.026, 16.246], [-5.414, -7.384, 17.397], [-9.431, -6.07, 17.38], [-5.443, -4.837, 17.375], [-5.453, -9.91, 17.371], [-9.431, -8.643, 17.38], [-1.432, -1.024, 17.37], [-5.43, 0.258, 17.365], [-1.458, -3.564, 17.368], [-5.431, -2.308, 17.369], [-7.255, -8.64, 18.478], [-3.255, -7.341, 18.482], [-7.264, -6.095, 18.484], [-3.268, 0.247, 18.467], [-11.263, -9.898, 18.467], [-3.26, -2.287, 18.468], [-7.262, -1.023, 18.485], [-3.27, -4.814, 18.467], [-7.264, -3.567, 18.459], [-9.083, -9.908, 19.58], [-5.085, -8.615, 19.593], [-9.083, -7.363, 19.564], [-5.08, -1.021, 19.565], [-1.092, 0.251, 19.559], [-5.088, -3.545, 19.593], [-1.087, -2.294, 19.582], [-5.086, -6.076, 19.59], [-9.102, -4.822, 19.594], [-6.915, 0.25, 20.648], [-6.914, -9.899, 20.682], [-10.924, -8.612, 20.66], [-6.928, -2.285, 20.661], [-2.896, -1.009, 20.717], [-6.942, -4.816, 20.672], [-2.918, -3.55, 20.702], [-6.899, -7.337, 20.703], [-2.913, -6.086, 20.705]]}}, {"contact_face": "(100)", "contact_strains_percent": [6.2, 1.0], "area_angstrom2": 68.6, "formula": "Cu79Ga18In18P39", "electron_barrier_eV": 0.82, "hole_barrier_eV": 0.91, "interface_energy_J_per_m2": 1.01, "rough_electron_barriers_at_the_semiconductors_upper_and_lower_faces_from_the_field_in_its_middle_eV": [0.72, 0.93], "k_mesh": [6, 2, 1], "largest_force_eV_per_angstrom": 0.078, "relaxation_settled": true, "thickest_mixed_layer_angstrom": 1.9, "contact_atoms": 79, "contact_atoms_over_3.6_angstrom_from_the_semiconductors": 42, "structure_from_the_learned_potential": {"lattice_angstrom": [[0.0, 5.714, 0.0], [-12.006, 0.0, 0.0], [-2.216, -0.712, 37.992]], "species": ["Cu", "Cu", "Cu", "Cu", "Cu", "Cu", "Cu", "Cu", "Cu", "Cu", "Cu", "Cu", "Cu", "Cu", "Cu", "Cu", "Cu", "Cu", "In", "In", "P", "P", "Cu", "In", "P", "Cu", "P", "P", "Ga", "P", "Ga", "Ga", "In", "In", "In", "P", "P", "P", "Ga", "P", "Ga", "P", "Ga", "P", "P", "In", "P", "In", "P", "In", "Ga", "P", "Ga", "P", "Ga", "P", "P", "In", "P", "In", "P", "In", "Ga", "P", "Ga", "P", "Ga", "P", "P", "In", "P", "In", "P", "In", "Ga", "P", "Ga", "P", "Ga", "P", "P", "P", "P", "In", "In", "In", "Ga", "Ga", "Ga", "P", "P", "P", "Cu", "P", "Cu", "Cu", "Cu", "P", "Cu", "P", "Cu", "Cu", "Cu", "Cu", "Cu", "Cu", "Cu", "Cu", "Cu", "Cu", "Cu", "Cu", "Cu", "Cu", "Cu", "Cu", "Cu", "Cu", "Cu", "Cu", "Cu", "Cu", "Cu", "Cu", "Cu", "Cu", "Cu", "Cu", "Cu", "Cu", "Cu", "Cu", "Cu", "Cu", "Cu", "Cu", "Cu", "Cu", "Cu", "Cu", "Cu", "Cu", "Cu", "Cu", "Cu", "Cu", "Cu", "Cu", "Cu", "Cu", "Cu", "Cu", "Cu", "Cu"], "cartesian_positions_angstrom": [[-7.45, 5.362, -15.57], [-1.533, 5.493, -15.58], [-3.917, 4.33, -15.545], [-8.683, 2.046, -15.578], [-9.93, 4.242, -15.538], [-0.349, 3.216, -15.525], [-5.118, 0.892, -15.505], [-11.08, 0.994, -15.51], [-2.747, 2.044, -15.496], [-6.314, 3.119, -15.456], [-9.219, 0.292, -14.0], [-11.664, 5.027, -13.883], [-6.928, 1.313, -13.792], [-4.402, 2.645, -13.779], [-3.515, 0.297, -13.742], [-8.208, 3.528, -13.73], [-5.723, 4.869, -13.69], [-2.01, 4.012, -13.701], [-1.13, 1.431, -13.473], [-10.278, 2.122, -12.511], [-7.68, 5.23, -12.266], [-3.856, 4.401, -12.106], [-9.92, 4.683, -12.107], [-6.189, 2.925, -11.878], [-0.115, 4.137, -11.85], [-2.12, 2.956, -11.53], [-1.987, 1.289, -10.1], [-10.044, 1.268, -10.065], [-3.954, 5.708, -10.031], [-5.954, 1.375, -9.91], [-7.982, 5.831, -9.927], [-0.035, 5.624, -9.937], [-2.011, 2.803, -8.054], [-10.017, 2.847, -8.048], [-5.965, 2.927, -7.932], [-8.004, 4.409, -8.021], [-3.97, 4.431, -8.006], [-0.016, 4.367, -7.95], [-8.004, 0.0, -6.003], [-10.005, 1.308, -6.003], [-4.002, 0.0, -6.003], [-6.003, 1.308, -6.003], [0.0, 0.0, -6.003], [-2.001, 1.308, -6.003], [-8.004, 4.406, -4.002], [-10.005, 2.857, -4.002], [-4.002, 4.406, -4.002], [-6.003, 2.857, -4.002], [0.0, 4.406, -4.002], [-2.001, 2.857, -4.002], [-8.004, 0.0, -2.001], [-10.005, 1.308, -2.001], [-4.002, 0.0, -2.001], [-6.003, 1.308, -2.001], [0.0, 0.0, -2.001], [-2.001, 1.308, -2.001], [-8.004, 4.406, 0.0], [-10.005, 2.857, 0.0], [-4.002, 4.406, 0.0], [-6.003, 2.857, 0.0], [0.0, 4.406, 0.0], [-2.001, 2.857, 0.0], [-8.004, 0.0, 2.001], [-10.005, 1.308, 2.001], [-4.002, 0.0, 2.001], [-6.003, 1.308, 2.001], [0.0, 0.0, 2.001], [-2.001, 1.308, 2.001], [-8.004, 4.406, 4.002], [-10.005, 2.857, 4.002], [-4.002, 4.406, 4.002], [-6.003, 2.857, 4.002], [0.0, 4.406, 4.002], [-2.001, 2.857, 4.002], [-8.004, 0.0, 6.003], [-10.005, 1.308, 6.003], [-4.002, 0.0, 6.003], [-6.003, 1.308, 6.003], [0.0, 0.0, 6.003], [-2.001, 1.308, 6.003], [-7.983, 4.386, 7.896], [-0.044, 4.367, 7.97], [-3.988, 4.36, 7.996], [-10.02, 2.867, 8.016], [-5.986, 2.829, 8.063], [-2.004, 2.786, 8.066], [-7.964, 5.802, 9.763], [-0.05, 5.629, 9.945], [-4.016, 5.672, 9.948], [-10.065, 1.224, 10.073], [-5.97, 1.371, 10.195], [-2.074, 1.308, 10.166], [-10.246, 3.309, 10.874], [-8.032, 4.042, 11.342], [-5.981, 3.407, 12.085], [-2.356, 2.588, 12.05], [-1.339, 5.884, 12.121], [-3.848, 4.601, 12.212], [-4.885, 1.214, 12.228], [-0.058, 3.884, 12.174], [-8.618, 2.135, 12.355], [-11.08, 1.456, 12.254], [-7.172, 5.892, 12.328], [-9.759, 5.104, 12.388], [-7.913, 4.125, 13.891], [-3.104, 0.71, 13.854], [-1.955, 4.193, 13.884], [-4.256, 2.975, 13.886], [-10.387, 3.104, 13.962], [-5.436, 5.224, 13.947], [-11.62, 5.375, 13.957], [-0.783, 1.938, 13.94], [-6.681, 1.863, 14.016], [-9.132, 0.777, 14.197], [-1.37, 5.905, 15.663], [-0.177, 3.625, 15.698], [-10.999, 1.35, 15.666], [-3.693, 4.732, 15.7], [-2.541, 2.447, 15.641], [-7.261, 5.821, 15.651], [-6.09, 3.587, 15.674], [-4.876, 1.305, 15.636], [-9.76, 4.718, 15.701], [-8.503, 2.539, 15.688], [-1.935, 4.176, 17.379], [-0.75, 1.892, 17.392], [-11.542, 5.336, 17.354], [-4.32, 3.02, 17.374], [-3.124, 0.757, 17.4], [-7.911, 4.186, 17.389], [-6.718, 1.868, 17.348], [-5.495, 5.324, 17.371], [-10.351, 3.015, 17.38], [-9.116, 0.758, 17.314], [-2.529, 2.491, 19.085], [-1.319, 5.878, 19.075], [-0.119, 3.623, 19.066], [-4.932, 1.325, 19.074], [-3.721, 4.745, 19.095], [-8.529, 2.446, 19.048], [-7.328, 5.89, 19.064], [-6.125, 3.6, 19.054], [-10.929, 1.293, 19.066], [-9.726, 4.752, 19.046], [-3.12, 0.778, 20.764], [-1.907, 4.205, 20.801], [-0.731, 1.897, 20.736], [-5.54, 5.336, 20.754], [-4.359, 3.027, 20.77], [-9.112, 0.725, 20.76], [-7.911, 4.152, 20.762], [-6.75, 1.888, 20.766], [-11.514, 5.302, 20.797], [-10.312, 3.015, 20.73]]}, "structure_relaxed_in_r2scan": {"lattice_angstrom": [[0.0, 5.714, 0.0], [-12.006, 0.0, 0.0], [-2.23, -0.707, 38.01]], "species": ["Cu", "Cu", "Cu", "Cu", "Cu", "Cu", "Cu", "Cu", "Cu", "Cu", "Cu", "Cu", "Cu", "Cu", "Cu", "Cu", "Cu", "Cu", "In", "In", "P", "P", "Cu", "In", "P", "Cu", "P", "P", "Ga", "P", "Ga", "Ga", "In", "In", "In", "P", "P", "P", "Ga", "P", "Ga", "P", "Ga", "P", "P", "In", "P", "In", "P", "In", "Ga", "P", "Ga", "P", "Ga", "P", "P", "In", "P", "In", "P", "In", "Ga", "P", "Ga", "P", "Ga", "P", "P", "In", "P", "In", "P", "In", "Ga", "P", "Ga", "P", "Ga", "P", "P", "P", "P", "In", "In", "In", "Ga", "Ga", "Ga", "P", "P", "P", "Cu", "P", "Cu", "Cu", "Cu", "P", "Cu", "P", "Cu", "Cu", "Cu", "Cu", "Cu", "Cu", "Cu", "Cu", "Cu", "Cu", "Cu", "Cu", "Cu", "Cu", "Cu", "Cu", "Cu", "Cu", "Cu", "Cu", "Cu", "Cu", "Cu", "Cu", "Cu", "Cu", "Cu", "Cu", "Cu", "Cu", "Cu", "Cu", "Cu", "Cu", "Cu", "Cu", "Cu", "Cu", "Cu", "Cu", "Cu", "Cu", "Cu", "Cu", "Cu", "Cu", "Cu", "Cu", "Cu", "Cu", "Cu", "Cu", "Cu", "Cu"], "cartesian_positions_angstrom": [[-7.423, 5.357, -15.586], [-1.544, 5.492, -15.568], [-3.916, 4.326, -15.527], [-8.664, 2.014, -15.566], [-9.918, 4.222, -15.538], [-0.351, 3.226, -15.504], [-5.118, 0.892, -15.498], [-11.047, 1.031, -15.468], [-2.735, 2.065, -15.474], [-6.281, 3.133, -15.446], [-9.168, 0.23, -13.997], [-11.65, 5.05, -13.891], [-6.917, 1.322, -13.806], [-4.405, 2.638, -13.761], [-3.508, 0.308, -13.748], [-8.182, 3.515, -13.747], [-5.715, 4.898, -13.674], [-2.008, 4.037, -13.67], [-1.134, 1.431, -13.429], [-10.292, 2.047, -12.579], [-7.67, 5.176, -12.234], [-3.866, 4.413, -12.092], [-9.909, 4.579, -12.152], [-6.2, 2.914, -11.883], [-0.124, 4.139, -11.867], [-2.13, 2.978, -11.493], [-2.001, 1.287, -10.093], [-10.049, 1.274, -10.072], [-3.975, 5.708, -10.034], [-5.976, 1.376, -9.914], [-7.995, 5.814, -9.926], [-0.039, 5.634, -9.952], [-2.015, 2.811, -8.054], [-10.027, 2.84, -8.059], [-5.973, 2.926, -7.938], [-8.015, 4.401, -8.009], [-3.975, 4.432, -8.002], [-0.022, 4.373, -7.957], [-8.004, 0.0, -6.003], [-10.005, 1.308, -6.003], [-4.002, 0.0, -6.003], [-6.003, 1.308, -6.003], [0.0, 0.0, -6.003], [-2.001, 1.308, -6.003], [-8.004, 4.406, -4.002], [-10.005, 2.857, -4.002], [-4.002, 4.406, -4.002], [-6.003, 2.857, -4.002], [0.0, 4.406, -4.002], [-2.001, 2.857, -4.002], [-8.004, 0.0, -2.001], [-10.005, 1.308, -2.001], [-4.002, 0.0, -2.001], [-6.003, 1.308, -2.001], [0.0, 0.0, -2.001], [-2.001, 1.308, -2.001], [-8.004, 4.406, 0.0], [-10.005, 2.857, 0.0], [-4.002, 4.406, 0.0], [-6.003, 2.857, 0.0], [0.0, 4.406, 0.0], [-2.001, 2.857, 0.0], [-8.004, 0.0, 2.001], [-10.005, 1.308, 2.001], [-4.002, 0.0, 2.001], [-6.003, 1.308, 2.001], [0.0, 0.0, 2.001], [-2.001, 1.308, 2.001], [-8.004, 4.406, 4.002], [-10.005, 2.857, 4.002], [-4.002, 4.406, 4.002], [-6.003, 2.857, 4.002], [0.0, 4.406, 4.002], [-2.001, 2.857, 4.002], [-8.004, 0.0, 6.003], [-10.005, 1.308, 6.003], [-4.002, 0.0, 6.003], [-6.003, 1.308, 6.003], [0.0, 0.0, 6.003], [-2.001, 1.308, 6.003], [-7.987, 4.374, 7.883], [-0.044, 4.362, 7.957], [-3.979, 4.362, 7.977], [-10.027, 2.856, 8.025], [-5.972, 2.834, 8.056], [-2.001, 2.782, 8.071], [-7.938, 5.818, 9.736], [-0.057, 5.59, 9.964], [-4.019, 5.645, 9.963], [-10.072, 1.195, 10.051], [-5.952, 1.369, 10.162], [-2.086, 1.307, 10.17], [-10.228, 3.26, 10.871], [-8.026, 4.086, 11.309], [-6.012, 3.469, 12.14], [-2.456, 2.556, 12.044], [-1.304, 5.941, 12.12], [-3.828, 4.595, 12.207], [-4.984, 1.241, 12.248], [-0.012, 3.961, 12.148], [-8.567, 2.248, 12.45], [-10.952, 1.4, 12.294], [-7.275, 5.899, 12.445], [-9.757, 4.958, 12.485], [-7.89, 4.127, 13.996], [-3.109, 0.717, 13.818], [-1.946, 4.199, 13.834], [-4.265, 2.977, 13.898], [-10.392, 3.064, 14.034], [-5.436, 5.229, 13.947], [-11.616, 5.39, 13.985], [-0.781, 1.95, 13.904], [-6.658, 1.886, 14.06], [-9.136, 0.773, 14.19], [-1.384, 5.906, 15.64], [-0.204, 3.621, 15.693], [-11.007, 1.352, 15.683], [-3.674, 4.738, 15.684], [-2.529, 2.453, 15.61], [-7.25, 5.846, 15.68], [-6.059, 3.607, 15.701], [-4.852, 1.293, 15.636], [-9.767, 4.718, 15.719], [-8.503, 2.512, 15.721], [-1.94, 4.179, 17.369], [-0.759, 1.887, 17.395], [-11.555, 5.33, 17.351], [-4.305, 3.022, 17.376], [-3.11, 0.766, 17.399], [-7.911, 4.187, 17.392], [-6.694, 1.876, 17.369], [-5.477, 5.329, 17.384], [-10.364, 3.022, 17.394], [-9.121, 0.751, 17.337], [-2.522, 2.498, 19.094], [-1.327, 5.874, 19.085], [-0.129, 3.619, 19.08], [-4.911, 1.333, 19.095], [-3.715, 4.756, 19.112], [-8.521, 2.454, 19.057], [-7.328, 5.891, 19.069], [-6.116, 3.61, 19.069], [-10.938, 1.286, 19.074], [-9.734, 4.751, 19.072], [-3.109, 0.789, 20.8], [-1.912, 4.216, 20.846], [-0.739, 1.898, 20.753], [-5.538, 5.353, 20.781], [-4.358, 3.042, 20.794], [-9.104, 0.74, 20.771], [-7.902, 4.151, 20.786], [-6.742, 1.888, 20.774], [-11.528, 5.292, 20.829], [-10.32, 2.999, 20.751]]}}, {"contact_face": "(110)", "contact_strains_percent": [-2.2, -3.1], "area_angstrom2": 68.6, "formula": "Cu79Ga18In17P37", "electron_barrier_eV": 0.85, "hole_barrier_eV": 0.89, "interface_energy_J_per_m2": 1.06, "k_mesh": [4, 4, 1], "largest_force_eV_per_angstrom": 0.038, "relaxation_settled": true, "thickest_mixed_layer_angstrom": 0.9, "contact_atoms": 79, "contact_atoms_over_3.6_angstrom_from_the_semiconductors": 44, "structure_from_the_learned_potential": {"lattice_angstrom": [[4.002, 5.714, 0.0], [-8.004, 5.714, 0.0], [-2.232, 2.404, 36.564]], "species": ["Cu", "Cu", "Cu", "Cu", "Cu", "Cu", "Cu", "Cu", "Cu", "Cu", "Cu", "Cu", "Cu", "Cu", "Cu", "Cu", "Cu", "Cu", "Cu", "Cu", "Cu", "In", "P", "Cu", "Cu", "P", "Cu", "P", "P", "P", "Ga", "Ga", "Ga", "In", "In", "In", "P", "P", "P", "Ga", "P", "Ga", "P", "Ga", "P", "P", "In", "P", "In", "P", "In", "Ga", "P", "Ga", "P", "Ga", "P", "P", "In", "P", "In", "P", "In", "Ga", "P", "Ga", "P", "Ga", "P", "P", "In", "P", "In", "P", "In", "Ga", "P", "Ga", "P", "Ga", "P", "P", "P", "P", "In", "In", "In", "Ga", "Ga", "Ga", "P", "P", "P", "Cu", "P", "In", "P", "Cu", "Cu", "Cu", "Cu", "Cu", "Cu", "Cu", "Cu", "Cu", "Cu", "Cu", "Cu", "Cu", "Cu", "Cu", "Cu", "Cu", "Cu", "Cu", "Cu", "Cu", "Cu", "Cu", "Cu", "Cu", "Cu", "Cu", "Cu", "Cu", "Cu", "Cu", "Cu", "Cu", "Cu", "Cu", "Cu", "Cu", "Cu", "Cu", "Cu", "Cu", "Cu", "Cu", "Cu", "Cu", "Cu", "Cu", "Cu", "Cu", "Cu", "Cu", "Cu", "Cu", "Cu"], "cartesian_positions_angstrom": [[3.259, 6.418, -15.172], [-4.76, 7.899, -15.139], [-2.685, 6.498, -15.114], [-0.781, 9.304, -15.13], [1.235, 7.893, -15.132], [1.252, 3.628, -15.132], [-2.742, 10.727, -15.121], [-0.728, 5.043, -15.093], [-6.726, 7.158, -13.918], [-4.631, 5.8, -13.872], [-0.731, 2.773, -13.887], [-2.735, 4.268, -13.834], [1.273, 5.854, -13.844], [-2.842, 8.576, -13.814], [-0.732, 7.25, -13.72], [-4.828, 10.007, -13.763], [-6.4, 5.125, -12.516], [3.319, 6.436, -12.532], [-2.73, 6.447, -12.419], [-4.949, 7.771, -12.322], [-2.615, 2.384, -12.22], [-0.65, 4.795, -12.302], [-4.117, 4.352, -11.986], [0.732, 2.582, -11.76], [-1.827, 8.613, -11.575], [-4.069, 9.738, -11.573], [1.771, 4.84, -11.496], [2.005, 7.081, -10.218], [-6.016, 7.09, -10.169], [-1.934, 6.938, -10.097], [-4.001, 5.694, -9.985], [-3.976, 11.463, -9.85], [0.084, 5.704, -9.779], [-2.006, 8.542, -8.067], [-2.017, 2.83, -8.066], [-5.971, 8.531, -8.056], [-4.017, 4.399, -8.001], [-3.997, 10.107, -7.936], [0.019, 4.338, -7.91], [-4.002, 5.714, -6.003], [-2.001, 7.021, -6.003], [4.002, 5.714, -6.003], [-6.003, 7.021, -6.003], [0.0, 5.714, -6.003], [2.001, 7.021, -6.003], [-4.002, 4.406, -4.002], [-2.001, 8.57, -4.002], [-4.002, 10.119, -4.002], [2.001, 2.857, -4.002], [0.0, 4.406, -4.002], [-2.001, 2.857, -4.002], [-4.002, 5.714, -2.001], [-2.001, 7.021, -2.001], [4.002, 5.714, -2.001], [-6.003, 7.021, -2.001], [0.0, 5.714, -2.001], [2.001, 7.021, -2.001], [-4.002, 4.406, 0.0], [-2.001, 8.57, 0.0], [-4.002, 10.119, 0.0], [2.001, 2.857, 0.0], [0.0, 4.406, 0.0], [-2.001, 2.857, 0.0], [-4.002, 5.714, 2.001], [-2.001, 7.021, 2.001], [4.002, 5.714, 2.001], [-6.003, 7.021, 2.001], [0.0, 5.714, 2.001], [2.001, 7.021, 2.001], [-4.002, 4.406, 4.002], [-2.001, 8.57, 4.002], [-4.002, 10.119, 4.002], [2.001, 2.857, 4.002], [0.0, 4.406, 4.002], [-2.001, 2.857, 4.002], [-4.002, 5.714, 6.003], [-2.001, 7.021, 6.003], [4.002, 5.714, 6.003], [-6.003, 7.021, 6.003], [0.0, 5.714, 6.003], [2.001, 7.021, 6.003], [0.002, 4.352, 7.935], [-4.01, 4.381, 7.938], [-3.999, 10.11, 7.957], [-2.014, 8.56, 8.019], [-5.984, 8.538, 8.079], [-2.0, 2.811, 8.081], [-4.078, 5.743, 9.854], [-0.039, 5.698, 9.844], [-3.917, 11.364, 9.947], [-2.047, 7.02, 10.062], [2.028, 6.897, 10.143], [-6.058, 7.115, 10.224], [-1.961, 3.034, 11.445], [-4.205, 4.036, 11.562], [-3.177, 9.375, 11.796], [-0.27, 4.475, 11.881], [-2.573, 5.403, 12.243], [-1.197, 7.772, 12.096], [1.052, 2.514, 12.159], [3.059, 5.39, 12.314], [-4.948, 6.729, 12.3], [1.035, 6.661, 12.337], [-0.967, 1.801, 13.614], [-5.023, 4.604, 13.616], [-6.978, 6.077, 13.639], [-3.078, 3.137, 13.631], [-4.974, 8.827, 13.675], [1.084, 4.529, 13.685], [-2.992, 7.407, 13.718], [-0.871, 5.977, 13.753], [3.05, 5.317, 14.904], [-2.973, 5.282, 14.948], [-4.991, 6.708, 14.958], [-0.994, 8.137, 14.949], [1.017, 2.43, 14.961], [-2.973, 9.596, 14.933], [1.077, 6.759, 14.954], [-1.002, 3.838, 14.996], [1.034, 4.596, 16.227], [-0.963, 1.719, 16.273], [-0.968, 6.012, 16.258], [-2.99, 3.152, 16.246], [-2.985, 7.438, 16.266], [-4.982, 4.572, 16.227], [-4.974, 8.878, 16.242], [-6.98, 6.0, 16.259], [-0.972, 3.868, 17.554], [1.029, 6.725, 17.554], [-2.981, 5.296, 17.546], [-0.98, 8.152, 17.548], [-4.979, 6.726, 17.549], [-2.977, 9.58, 17.551], [1.034, 2.444, 17.549], [3.028, 5.296, 17.542], [-2.98, 3.151, 18.832], [-0.978, 6.009, 18.833], [-4.974, 4.59, 18.834], [-2.982, 7.436, 18.855], [-6.975, 6.017, 18.843], [-4.973, 8.869, 18.847], [-0.973, 1.727, 18.849], [1.028, 4.579, 18.832], [-0.982, 8.152, 20.128], [-2.981, 5.295, 20.14], [-2.963, 9.585, 20.136], [-4.98, 6.738, 20.171], [3.021, 5.297, 20.135], [1.036, 2.446, 20.153], [1.022, 6.71, 20.153], [-0.979, 3.869, 20.12]]}, "structure_relaxed_in_r2scan": {"lattice_angstrom": [[4.002, 5.714, 0.0], [-8.004, 5.714, 0.0], [-2.249, 2.396, 36.633]], "species": ["Cu", "Cu", "Cu", "Cu", "Cu", "Cu", "Cu", "Cu", "Cu", "Cu", "Cu", "Cu", "Cu", "Cu", "Cu", "Cu", "Cu", "Cu", "Cu", "Cu", "Cu", "In", "P", "Cu", "Cu", "P", "Cu", "P", "P", "P", "Ga", "Ga", "Ga", "In", "In", "In", "P", "P", "P", "Ga", "P", "Ga", "P", "Ga", "P", "P", "In", "P", "In", "P", "In", "Ga", "P", "Ga", "P", "Ga", "P", "P", "In", "P", "In", "P", "In", "Ga", "P", "Ga", "P", "Ga", "P", "P", "In", "P", "In", "P", "In", "Ga", "P", "Ga", "P", "Ga", "P", "P", "P", "P", "In", "In", "In", "Ga", "Ga", "Ga", "P", "P", "P", "Cu", "P", "In", "P", "Cu", "Cu", "Cu", "Cu", "Cu", "Cu", "Cu", "Cu", "Cu", "Cu", "Cu", "Cu", "Cu", "Cu", "Cu", "Cu", "Cu", "Cu", "Cu", "Cu", "Cu", "Cu", "Cu", "Cu", "Cu", "Cu", "Cu", "Cu", "Cu", "Cu", "Cu", "Cu", "Cu", "Cu", "Cu", "Cu", "Cu", "Cu", "Cu", "Cu", "Cu", "Cu", "Cu", "Cu", "Cu", "Cu", "Cu", "Cu", "Cu", "Cu", "Cu", "Cu", "Cu", "Cu"], "cartesian_positions_angstrom": [[3.27, 6.42, -15.211], [-4.746, 7.907, -15.16], [-2.666, 6.495, -15.128], [-0.762, 9.306, -15.156], [1.25, 7.901, -15.163], [1.272, 3.643, -15.136], [-2.745, 10.729, -15.163], [-0.708, 5.055, -15.12], [-6.704, 7.153, -13.942], [-4.62, 5.799, -13.904], [-0.715, 2.763, -13.918], [-2.721, 4.264, -13.837], [1.303, 5.88, -13.848], [-2.816, 8.575, -13.87], [-0.716, 7.259, -13.743], [-4.811, 10.015, -13.768], [-6.408, 5.073, -12.585], [3.363, 6.448, -12.571], [-2.706, 6.447, -12.458], [-4.905, 7.799, -12.377], [-2.619, 2.36, -12.236], [-0.608, 4.778, -12.359], [-4.144, 4.348, -12.004], [0.796, 2.593, -11.783], [-1.851, 8.605, -11.552], [-4.086, 9.777, -11.559], [1.773, 4.919, -11.462], [1.987, 7.096, -10.217], [-6.026, 7.093, -10.163], [-1.981, 6.922, -10.086], [-4.035, 5.672, -9.981], [-3.992, 11.482, -9.834], [0.054, 5.697, -9.793], [-2.023, 8.543, -8.059], [-2.029, 2.821, -8.062], [-5.99, 8.525, -8.059], [-4.026, 4.387, -7.988], [-4.016, 10.106, -7.93], [0.0, 4.338, -7.908], [-4.002, 5.714, -6.003], [-2.001, 7.021, -6.003], [4.002, 5.714, -6.003], [-6.003, 7.021, -6.003], [0.0, 5.714, -6.003], [2.001, 7.021, -6.003], [-4.002, 4.406, -4.002], [-2.001, 8.57, -4.002], [-4.002, 10.119, -4.002], [2.001, 2.857, -4.002], [0.0, 4.406, -4.002], [-2.001, 2.857, -4.002], [-4.002, 5.714, -2.001], [-2.001, 7.021, -2.001], [4.002, 5.714, -2.001], [-6.003, 7.021, -2.001], [0.0, 5.714, -2.001], [2.001, 7.021, -2.001], [-4.002, 4.406, 0.0], [-2.001, 8.57, 0.0], [-4.002, 10.119, 0.0], [2.001, 2.857, 0.0], [0.0, 4.406, 0.0], [-2.001, 2.857, 0.0], [-4.002, 5.714, 2.001], [-2.001, 7.021, 2.001], [4.002, 5.714, 2.001], [-6.003, 7.021, 2.001], [0.0, 5.714, 2.001], [2.001, 7.021, 2.001], [-4.002, 4.406, 4.002], [-2.001, 8.57, 4.002], [-4.002, 10.119, 4.002], [2.001, 2.857, 4.002], [0.0, 4.406, 4.002], [-2.001, 2.857, 4.002], [-4.002, 5.714, 6.003], [-2.001, 7.021, 6.003], [4.002, 5.714, 6.003], [-6.003, 7.021, 6.003], [0.0, 5.714, 6.003], [2.001, 7.021, 6.003], [0.005, 4.323, 7.915], [-4.008, 4.396, 7.945], [-3.993, 10.105, 7.949], [-2.005, 8.557, 8.023], [-5.972, 8.53, 8.075], [-2.014, 2.805, 8.084], [-4.071, 5.767, 9.864], [-0.037, 5.666, 9.821], [-3.903, 11.333, 9.96], [-2.014, 7.009, 10.044], [2.024, 6.861, 10.124], [-6.068, 7.134, 10.229], [-1.973, 3.018, 11.409], [-4.204, 4.014, 11.509], [-3.116, 9.461, 11.888], [-0.302, 4.478, 11.884], [-2.616, 5.338, 12.33], [-1.206, 7.766, 12.088], [1.04, 2.548, 12.143], [3.037, 5.393, 12.318], [-4.957, 6.787, 12.301], [1.028, 6.68, 12.346], [-0.97, 1.812, 13.61], [-4.981, 4.633, 13.589], [-6.979, 6.097, 13.637], [-3.064, 3.131, 13.655], [-4.977, 8.845, 13.678], [1.082, 4.542, 13.679], [-2.994, 7.402, 13.717], [-0.872, 5.986, 13.764], [3.057, 5.328, 14.901], [-2.978, 5.285, 14.964], [-4.997, 6.714, 14.952], [-0.997, 8.143, 14.939], [1.019, 2.438, 14.959], [-2.96, 9.612, 14.903], [1.08, 6.764, 14.957], [-1.002, 3.839, 15.005], [1.029, 4.609, 16.226], [-0.961, 1.724, 16.281], [-0.967, 6.014, 16.27], [-2.993, 3.155, 16.258], [-2.987, 7.444, 16.273], [-4.985, 4.57, 16.226], [-4.966, 8.889, 16.235], [-6.977, 6.003, 16.262], [-0.975, 3.866, 17.575], [1.027, 6.729, 17.58], [-2.98, 5.3, 17.566], [-0.982, 8.156, 17.568], [-4.981, 6.734, 17.565], [-2.978, 9.579, 17.562], [1.042, 2.451, 17.553], [3.027, 5.295, 17.553], [-2.981, 3.15, 18.861], [-0.984, 6.012, 18.852], [-4.971, 4.595, 18.852], [-2.986, 7.439, 18.879], [-6.978, 6.017, 18.853], [-4.976, 8.867, 18.873], [-0.971, 1.732, 18.87], [1.027, 4.575, 18.843], [-0.982, 8.151, 20.16], [-2.979, 5.302, 20.182], [-2.967, 9.589, 20.164], [-4.986, 6.741, 20.208], [3.018, 5.292, 20.161], [1.029, 2.439, 20.188], [1.016, 6.698, 20.184], [-0.976, 3.877, 20.155]]}}], "notes_on_the_results": {"notes": ["in cell 3 the two interfaces together are rich in the semiconductor's anions, as the search could choose among a face's endings and add atoms; a real contact with fewer to draw on could have another barrier", "in 1 of its 4 cells the two crystals have mixed, so the interface isn't abrupt: the barrier there is that of the mixed layer found, and not of the contact's own crystal and face, and the interface energy includes the heat of that reaction, as far as this thin cell and short search let it go", "the search could add or remove atoms at the chemical potentials given, as if from a reservoir, and the interface energy includes what that gained; had the two crystals been their only source, with pure elements left over or the alloy's proportions shifted, the same cells would give 1.05 J/m², or less if those elements reacted in turn"]}, "run_times": ["structure search with the learned potential PET-MAD, 8 runs (151 to 217 atoms): 955 to 2,199 s each on 16 vCPUs (AMD EPYC).", "r²SCAN relaxation in our DFT code (217 atoms): 266 s on 60 vCPUs (Intel Xeon).", "r²SCAN single point in our DFT code (217 atoms): 1,193 s on 60 vCPUs (Intel Xeon).", "r²SCAN relaxation in our DFT code, 3 runs (151 to 192 atoms): 207 to 404 s each on 16 vCPUs (AMD EPYC).", "r²SCAN single point in our DFT code (192 atoms): 175 s on 60 vCPUs (AMD EPYC).", "r²SCAN single point in our DFT code, 2 runs (151 to 154 atoms): 309 to 325 s each on 16 vCPUs (AMD EPYC)."]}